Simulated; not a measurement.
{"formula": "BaSb2B4O12", "space_group": "C2/c", "property": "dielectric response", "method": {"name": "r²SCAN perturbation theory, at 0 K", "program": "dft", "known_error": "In our tests against measurements, in r²SCAN, electronic permittivities of main-group and closed-shell compounds were typically 4% too high (65 crystals), and static ones under 20 were 4% off (85, mostly measured at room temperature)."}, "notes": ["The indices and the reflectance, at normal incidence, hold well below the gap and above the vibrations, and the polarisability is by Clausius and Mossotti's relation. A single permittivity is a mean over directions, and the single index and the reflectance follow from the mean electronic permittivity. The principal indices are listed lowest first, and the birefringence is their spread.", "Tensors have x along a and y in the plane of a and b, and a Born tensor is that of the atom at its site's listed position, with a row for each direction of the field. An element's sites are numbered in the structure's order.", "The listed frequencies are harmonic, at Γ and transverse, with each degenerate set given once. Stability away from Γ wasn't calculated.", "The values leave out spin–orbit coupling.", "The remaining notes are on the crystal's structure and ground state.", "The gap in r²SCAN is typically 20 to 30% too narrow, by our tests."], "values": {"static_permittivity": 9.07, "electronic_permittivity": 3.06, "ionic_permittivity": 6.01, "refractive_index": 1.75, "principal_refractive_indices": [1.69, 1.777, 1.781], "birefringence": 0.091, "reflectance_below_the_gap": 0.074, "electronic_polarisability_Å3_per_formula_unit": 21.8, "static_permittivity_tensor": [[8.21, 0, -0.4], [0, 8.33, 0], [-0.4, 0, 10.7]], "electronic_permittivity_tensor": [[3.14, 0, 0.07], [0, 3.17, 0], [0.07, 0, 2.87]], "born_charges_e": [{"site": "Ba", "mean": 2.8, "tensor": [[3.08, 0, 0.11], [0, 3.04, 0], [0.08, 0, 2.28]]}, {"site": "Sb1", "mean": 4.77, "tensor": [[4.52, 0.93, -0.31], [0.53, 4.58, -0.01], [0.01, 0.02, 5.21]]}, {"site": "Sb2", "mean": 4.93, "tensor": [[5.13, 0, -0.05], [0, 4.97, 0], [-0.56, 0, 4.69]]}, {"site": "B1", "mean": 2.25, "tensor": [[2.3, -0.07, 0.25], [-0.19, 3.05, 0.66], [0.27, 0.94, 1.41]]}, {"site": "B2", "mean": 2.23, "tensor": [[3.04, -0.23, 0.71], [0.55, 2.46, -0.04], [0.95, -0.38, 1.2]]}, {"site": "O1", "mean": -1.69, "tensor": [[-2.07, 0.73, -0.53], [0.36, -1.66, 0], [-0.58, 0.28, -1.35]]}, {"site": "O2", "mean": -1.64, "tensor": [[-1.99, -0.62, -0.21], [-0.77, -2.03, 0.03], [-0.21, 0.08, -0.89]]}, {"site": "O3", "mean": -1.85, "tensor": [[-2.59, -0.27, -0.66], [-0.57, -1.65, -0.25], [-0.7, -0.19, -1.31]]}, {"site": "O4", "mean": -1.88, "tensor": [[-1.44, 0, 0.07], [-0.15, -2.74, 0.66], [0.15, 0.82, -1.47]]}, {"site": "O5", "mean": -1.93, "tensor": [[-2.05, -0.12, 0.63], [-0.18, -1.48, 0.4], [0.69, 0.28, -2.26]]}, {"site": "O6", "mean": -1.75, "tensor": [[-1.56, -0.35, -0.14], [-0.54, -2.26, -0.62], [-0.32, -0.65, -1.43]]}], "infrared_active_frequencies_cm-1": [43, 96, 98, 102, 110, 150, 153, 168, 177, 186, 203, 211, 212, 218, 235, 235, 252, 257, 264, 292, 304, 309, 319, 338, 356, 430, 434, 447, 448, 490, 501, 528, 552, 593, 604, 636, 647, 651, 684, 690, 697, 715, 716, 779, 796, 883, 885, 1040, 1046, 1215, 1235, 1302, 1319, 1327, 1347, 1355, 1404], "permittivity_that_each_adds": [1.52, 0.2, 0.47, 0.39, 0.23, 0.1, 0.02, 0.01, 0.18, 0.03, 0.1, 0.03, 0.01, 0.02, 0.0, 0.45, 0.09, 0.06, 0.2, 0.12, 0.08, 0.16, 0.13, 0.06, 0.1, 0.04, 0.04, 0.07, 0.07, 0.01, 0.03, 0.03, 0.09, 0.01, 0.0, 0.07, 0.02, 0.09, 0.0, 0.0, 0.0, 0.01, 0.04, 0.12, 0.03, 0.0, 0.0, 0.0, 0.01, 0.08, 0.1, 0.04, 0.06, 0.02, 0.02, 0.1, 0.03], "other_optical_frequencies_cm-1": [59, 69, 78, 106, 106, 116, 141, 151, 171, 184, 197, 209, 222, 239, 250, 254, 274, 278, 312, 327, 336, 339, 397, 416, 429, 437, 474, 484, 508, 517, 588, 591, 644, 649, 681, 683, 685, 703, 727, 728, 772, 794, 884, 888, 1029, 1036, 1218, 1229, 1290, 1317, 1339, 1358, 1383, 1388], "highest_polar_longitudinal_frequency_cm-1": 1463}, "structure": {"cell": {"a": 6.982, "b": 11.857, "c": 11.108, "beta": 102.64}, "sites": [["Ba", "4e", 0, 0.5339, 0.25], ["Sb", "4c", 0.25, 0.25, 0], ["Sb", "4e", 0, 0.1924, 0.25], ["B", "8f", 0.1175, 0.0273, 0.8915], ["B", "8f", 0.1482, 0.1719, 0.6203], ["O", "8f", 0.0279, 0.2617, 0.5872], ["O", "8f", 0.0768, 0.0621, 0.6232], ["O", "8f", 0.1531, 0.3186, 0.3423], ["O", "8f", 0.1627, 0.0768, 0.3543], ["O", "8f", 0.1939, 0.1824, 0.1486], ["O", "8f", 0.2255, 0.4049, 0.0624]], "relaxed_in": "r²SCAN", "starting_structure": "a measured one from the Crystallography Open Database"}, "ground_state": {"method": "r²SCAN", "program": "dft", "energy_above_hull_meV_per_atom": 0, "magnetic_order": "none"}, "notes_on_the_results": {"notes": ["Of the 6.01 that the ions add to the mean permittivity, 1.52 comes from the vibration at 43 cm⁻¹ (kinetic energy 73% Ba and 16% Sb). The polar vibrations' mean frequency, weighted by what each adds and taken over inverse squares, is 78 cm⁻¹.", "The lowest optical vibration's kinetic energy is 73% Ba and 16% Sb, and the highest one's 72% B and 27% O.", "The structure's symmetry forbids piezoelectricity."]}, "run_times": {"this_property": ["r²SCAN DFPT Γ-point phonons, permittivity and Born charges with their ground state (38 atoms, 24 k-points, further k-points of its own for the field's response): 1.9 min on 16 vCPUs (AMD EPYC)."]}}